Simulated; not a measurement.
{"formula": "Ba3CoNb2O9", "space_group": "P-3m1", "property": "magnetic ground state among collinear orders", "method": {"name": "r²SCAN+U (U = 2.3 eV on Co)", "program": "dft", "known_error": "On oxides and halides with a U in our tests, it told rightly whether a magnet has a net moment or is an antiferromagnet in 158 of 184, missed measured ordered moments by 0.3 μB on average, and gave an order to 10 of 11 that really have none."}, "notes": ["The moments are spins alone, and a site's is that within a sphere whose radius is about 0.4 of its atom's shortest bond.", "A label such as O2 counts that element's sites, in the structure's order.", "In our tests on oxides, the gap in r²SCAN with a U missed measured ones by 0.5 eV on average, and was about as often too wide as too narrow.", "The nearest spins form triangles, whose three spins can't all be opposed. So a non-collinear order, which this search leaves out, may be lower."], "caution": "Some of these results are doubtful; see the notes after them.", "values": {"magnetic_order": "antiferromagnetic", "kind_of_order_is_decided_in_this_method": true, "net_moment_μB_per_formula_unit": 0.0, "site_moments_μB": {"Co": [2.65, -2.65], "O2": [0.03, -0.03]}, "list_of_orders": [{"order": "the ground state's order (spins opposed in 2/3 of the Co–Co pairs at 5.78 Å and all at 7.11 Å)", "energy_meV_per_magnetic_atom": -0.9}, {"order": "spins opposed in 2/3 of the Co–Co pairs at 5.78 Å and none at 7.11 Å", "energy_meV_per_magnetic_atom": -0.6}, {"order": "spins opposed in none of the Co–Co pairs at 5.78 Å and all at 7.11 Å", "energy_meV_per_magnetic_atom": -0.4}, {"order": "parallel spins", "energy_meV_per_magnetic_atom": 0}]}, "measured": ["The measured magnetic order is antiferromagnetic, with moments at 120° to each other, at low temperature (Lee et al., Physical Review B, 2014).", "A real order can be non-collinear, or repeat over a longer distance than any of the few arrangements that are calculated.", "Measured: saturation moment per atom 0.1 μB (powder, in a saturating field, 0.5 K, SQUID magnetometry).", "Measured: saturation moment per atom 0.14 μB (powder, in a saturating field, 0.64 K, high-field VSM)."], "structure": {"cell": {"a": 5.784, "c": 7.114}, "sites": [["Ba", "1a", 0, 0, 0], ["Ba", "2d", "1/3", "2/3", 0.3357], ["Co", "1b", 0, 0, 0.5], ["Nb", "2d", "1/3", "2/3", 0.8227], ["O", "3e", 0.5, 0, 0], ["O", "6i", 0.1722, 0.8278, 0.6753]], "relaxed_in": "r²SCAN+U (U = 2.3 eV on Co)", "starting_structure": "a calculated one from the Materials Project"}, "ground_state": {"method": "r²SCAN+U", "program": "dft", "energy_above_hull_meV_per_atom": 0}, "notes_on_the_results": {"notes": ["By their coarse meshes of k-points, the list's energies can be several meV off.", "The lowest orders that were compared lie within 1 meV per magnetic atom of each other, so in this method the crystal would order only below about 10 K, if at all, unless other pairs of spins couple more strongly.", "Spins are opposed in 2/3 of the Co–Co pairs at 5.78 Å and in all at 7.11 Å. The spins form alternating (011) layers, 4.1 Å apart.", "This is the lowest state found from five collinear starts. The list's distances and energies, per Co, are from rougher runs with fewer k-points, on the structure relaxed from parallel spins. With the full k-points, and relaxed only where that promised a gain, this state lies 0.9 meV per Co below parallel spins. Relaxing this order promised next to no gain, so its structure is the one to which the parallel start relaxed. The list leaves out the state without moments, which lies at +2449.", "The electrons with a U may settle in several states, and this is the lowest that a search found in this cell."]}}